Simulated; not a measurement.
{"material": "Si/Si₀.₃₇₅Ge₀.₆₂₅ on Si(110)", "family": "junctions of silicon, germanium and tin", "design": {"substrate": "Si", "face": "110", "first": "Si", "second": "Si0.375Ge0.625"}, "junction": "Si/Si₀.₃₇₅Ge₀.₆₂₅ on Si(110)", "substrate": "Si", "face": "110", "method": "VASP. Each layer is strained to the substrate's lattice and relaxed in r²SCAN+rVV10. Its band edges are HSE06's, plus the shift that spin–orbit coupling gives the valence edge in r²SCAN. A superlattice of the two, relaxed in r²SCAN, lines them up. An alloy's conduction edge is the centre of its lowest unfolded valley. Its valence edge comes from the centre of its cell's three top levels, split again by the standard three-band formula, with its parents' calculated splitting under this strain and the cell's own strength of spin–orbit coupling.", "check_against_measurements": {"summary": "Against 19 measured junctions on (001), the barrier for holes missed by 0.10 eV on average, which passed narrowly. Most were measured by only one laboratory each, 17 have pure silicon as one side, and only three differ in tin, by up to 10%. The four barriers for electrons all join silicon to alloys with at most 35% germanium, so those in germanium-rich or tin alloys are unchecked, as are junctions of germanium with its tin alloys, the (110) face and the gaps.", "properties": {"barrier for holes": {"bar": "met", "least_change_taken_as_resolved": "0.2 eV"}, "barrier for electrons": {"bar": "missed, with only four measured junctions against the six needed, though those were 0.05 eV off on average", "least_change_taken_as_resolved": "0.2 eV"}}}, "limits": "The atoms are at rest and the interfaces abrupt. Each layer is taken as coherent and uniform, whether or not it could be grown so. This method's gaps are mostly too small, by up to about 0.3 eV in cubic III–V compounds, 0.5 in cubic II–VI ones and 0.9 in ZnO, so it can close a narrow gap that is really open. Against the centre of the top levels in cells of 256 atoms, in r²SCAN without spin–orbit coupling, an alloy's valence edge was mostly within 0.04 eV, but up to 0.12 too low in alloys of very unlike anions, whose highest, partly localised level lay up to 0.18 above it. The small cell also mixes the valleys, so the conduction edge can lie 0.3 eV above the cell's lowest level, and is then uncertain by about 0.1.", "definition": "A barrier is the step in energy that a carrier meets in passing from the first layer into the second, as the mean of the superlattice's two interfaces. For electrons it is the second layer's conduction edge less the first's, and for holes the first layer's valence edge less the second's.", "barriers_eV": {"HSE06": {"electrons": 0.131, "holes": -0.643}, "HSE06 with spin–orbit coupling": {"electrons": 0.131, "holes": -0.678}}, "alignment_as_calculated": "of type II, with electrons in the first layer and holes in the second, whose edges lie 0.44 eV apart, though its smaller barrier is near enough to zero for the method's error to change the type", "first_layer": {"material": "Si", "cell": "four atoms", "unstrained_a_by_Vegards_law_A": 5.432, "mean_strain_in_plane_percent": 0.0, "strain_along_growth_axis_percent": -0.0, "mean_tensile_stress_in_plane_GPa": 0.0, "mean_bond_lengths_A": {"Si–Si": 2.352}, "band_gap_eV": {"HSE06": 1.138, "HSE06 with spin–orbit coupling": 1.123}, "HSE06_valleys_above_conduction_edge_eV": {"Δ": [-0.0, -0.0, 0.0], "X": [0.15, 0.15, 0.15], "L": [1.1, 1.1, 1.1, 1.1], "Γ": [2.18]}, "r2SCAN_splitting_of_top_two_valence_bands_eV": 0.0, "structure_before_relaxing": {"cell_A": [[3.841, 0.0, 0.0], [0.0, 5.432, 0.0], [0.0, 0.0, 3.841]], "symbols": ["Si", "Si", "Si", "Si"], "positions_A": [[0.0, 0.0, 0.96], [0.0, 1.358, 2.881], [1.92, 2.716, 2.881], [1.92, 4.074, 0.96]]}, "structure_after_relaxing": {"cell_A": [[3.841, 0.0, 0.0], [0.0, 5.432, 0.0], [0.0, 0.0, 3.841]], "symbols": ["Si", "Si", "Si", "Si"], "positions_A": [[0.0, 0.0, 0.96], [0.0, 1.358, 2.881], [1.92, 2.716, 2.881], [1.92, 4.074, 0.96]]}}, "second_layer": {"material": "Si0.375Ge0.625", "cell": "one special quasirandom structure of 32 atoms", "unstrained_a_by_Vegards_law_A": 5.568, "mean_strain_in_plane_percent": -2.44, "strain_along_growth_axis_percent": 1.05, "mean_tensile_stress_in_plane_GPa": -4.8, "mean_bond_lengths_A": {"Ge–Ge": 2.409, "Si–Ge": 2.371, "Si–Si": 2.337}, "band_gap_eV": {"HSE06": 0.626, "HSE06 with spin–orbit coupling": 0.575}, "HSE06_valleys_above_conduction_edge_eV": {"Δ": [0.3, 0.29, 0.0], "X": [0.41, 0.4, 0.01], "L": [0.9, 0.89, 0.45, 0.46], "Γ": [1.55]}, "splitting_of_top_two_valence_bands_from_its_parents_under_this_strain_eV": 0.117, "small_cells_own_highest_level_above_the_valence_edge_eV": -0.002, "structure_before_relaxing": {"cell_A": [[7.682, 0.0, 0.0], [0.0, 10.864, 0.0], [0.0, 0.0, 7.992]], "symbols": ["Si", "Ge", "Ge", "Ge", "Si", "Si", "Si", "Ge", "Ge", "Ge", "Si", "Ge", "Ge", "Ge", "Ge", "Si", "Si", "Ge", "Si", "Ge", "Si", "Ge", "Ge", "Si", "Ge", "Ge", "Ge", "Ge", "Ge", "Si", "Ge", "Si"], "positions_A": [[0.0, 0.0, 0.999], [0.0, 1.358, 2.997], [1.92, 2.716, 2.997], [1.92, 4.074, 0.999], [0.0, 0.0, 4.995], [0.0, 1.358, 6.993], [1.92, 2.716, 6.993], [1.92, 4.074, 4.995], [0.0, 5.432, 0.999], [0.0, 6.79, 2.997], [1.92, 8.148, 2.997], [1.92, 9.506, 0.999], [0.0, 5.432, 4.995], [0.0, 6.79, 6.993], [1.92, 8.148, 6.993], [1.92, 9.506, 4.995], [3.841, 0.0, 0.999], [3.841, 1.358, 2.997], [5.762, 2.716, 2.997], [5.762, 4.074, 0.999], [3.841, 0.0, 4.995], [3.841, 1.358, 6.993], [5.762, 2.716, 6.993], [5.762, 4.074, 4.995], [3.841, 5.432, 0.999], [3.841, 6.79, 2.997], [5.762, 8.148, 2.997], [5.762, 9.506, 0.999], [3.841, 5.432, 4.995], [3.841, 6.79, 6.993], [5.762, 8.148, 6.993], [5.762, 9.506, 4.995]]}, "structure_after_relaxing": {"cell_A": [[7.682, 0.0, 0.0], [0.0, 10.864, 0.0], [0.0, 0.0, 7.957]], "symbols": ["Si", "Ge", "Ge", "Ge", "Si", "Si", "Si", "Ge", "Ge", "Ge", "Si", "Ge", "Ge", "Ge", "Ge", "Si", "Si", "Ge", "Si", "Ge", "Si", "Ge", "Ge", "Si", "Ge", "Ge", "Ge", "Ge", "Ge", "Si", "Ge", "Si"], "positions_A": [[0.002, 0.038, 0.971], [-0.029, 1.318, 2.993], [1.925, 2.708, 2.986], [1.921, 4.029, 0.959], [0.005, -0.005, 4.997], [0.022, 1.313, 6.953], [1.897, 2.677, 6.959], [1.922, 4.025, 5.008], [0.002, 5.452, 1.0], [0.026, 6.81, 2.997], [1.918, 8.205, 3.013], [1.92, 9.518, 1.017], [-0.022, 5.416, 4.969], [-0.007, 6.787, 6.951], [1.946, 8.179, 6.932], [1.92, 9.52, 4.952], [3.841, 0.022, 0.998], [3.871, 1.315, 2.994], [5.757, 2.725, 3.012], [5.759, 4.033, 1.018], [3.837, -0.021, 4.97], [3.817, 1.309, 6.953], [5.786, 2.702, 6.933], [5.758, 4.034, 4.952], [3.838, 5.47, 0.968], [3.815, 6.809, 2.995], [5.765, 8.213, 3.01], [5.763, 9.54, 0.983], [3.863, 5.435, 4.999], [3.848, 6.79, 6.95], [5.735, 8.186, 6.934], [5.763, 9.542, 4.984]]}}, "superlattice_before_relaxing": {"cell_A": [[7.682, 0.0, 0.0], [0.0, 10.864, 0.0], [0.0, 0.0, 31.277]], "symbols": ["Si", "Si", "Si", "Si", "Si", "Si", "Si", "Si", "Si", "Si", "Si", "Si", "Si", "Si", "Si", "Si", "Si", "Si", "Si", "Si", "Si", "Si", "Si", "Si", "Si", "Si", "Si", "Si", "Si", "Si", "Si", "Si", "Si", "Si", "Si", "Si", "Si", "Si", "Si", "Si", "Si", "Si", "Si", "Si", "Si", "Si", "Si", "Si", "Si", "Si", "Si", "Si", "Si", "Si", "Si", "Si", "Si", "Si", "Si", "Si", "Si", "Si", "Si", "Si", "Si", "Ge", "Ge", "Ge", "Si", "Si", "Si", "Ge", "Ge", "Ge", "Si", "Ge", "Ge", "Ge", "Ge", "Si", "Si", "Ge", "Si", "Ge", "Si", "Ge", "Ge", "Si", "Ge", "Ge", "Ge", "Ge", "Ge", "Si", "Ge", "Si", "Si", "Ge", "Ge", "Ge", "Si", "Si", "Si", "Ge", "Ge", "Ge", "Si", "Ge", "Ge", "Ge", "Ge", "Si", "Si", "Ge", "Si", "Ge", "Si", "Ge", "Ge", "Si", "Ge", "Ge", "Ge", "Ge", "Ge", "Si", "Ge", "Si"], "positions_A": [[0.0, 0.0, 0.96], [0.0, 1.358, 2.881], [1.92, 2.716, 2.881], [1.92, 4.074, 0.96], [0.0, 0.0, 4.801], [0.0, 1.358, 6.722], [1.92, 2.716, 6.722], [1.92, 4.074, 4.801], [0.0, 0.0, 8.642], [0.0, 1.358, 10.563], [1.92, 2.716, 10.563], [1.92, 4.074, 8.642], [0.0, 0.0, 12.483], [0.0, 1.358, 14.404], [1.92, 2.716, 14.404], [1.92, 4.074, 12.483], [0.0, 5.432, 0.96], [0.0, 6.79, 2.881], [1.92, 8.148, 2.881], [1.92, 9.506, 0.96], [0.0, 5.432, 4.801], [0.0, 6.79, 6.722], [1.92, 8.148, 6.722], [1.92, 9.506, 4.801], [0.0, 5.432, 8.642], [0.0, 6.79, 10.563], [1.92, 8.148, 10.563], [1.92, 9.506, 8.642], [0.0, 5.432, 12.483], [0.0, 6.79, 14.404], [1.92, 8.148, 14.404], [1.92, 9.506, 12.483], [3.841, 0.0, 0.96], [3.841, 1.358, 2.881], [5.762, 2.716, 2.881], [5.762, 4.074, 0.96], [3.841, 0.0, 4.801], [3.841, 1.358, 6.722], [5.762, 2.716, 6.722], [5.762, 4.074, 4.801], [3.841, 0.0, 8.642], [3.841, 1.358, 10.563], [5.762, 2.716, 10.563], [5.762, 4.074, 8.642], [3.841, 0.0, 12.483], [3.841, 1.358, 14.404], [5.762, 2.716, 14.404], [5.762, 4.074, 12.483], [3.841, 5.432, 0.96], [3.841, 6.79, 2.881], [5.762, 8.148, 2.881], [5.762, 9.506, 0.96], [3.841, 5.432, 4.801], [3.841, 6.79, 6.722], [5.762, 8.148, 6.722], [5.762, 9.506, 4.801], [3.841, 5.432, 8.642], [3.841, 6.79, 10.563], [5.762, 8.148, 10.563], [5.762, 9.506, 8.642], [3.841, 5.432, 12.483], [3.841, 6.79, 14.404], [5.762, 8.148, 14.404], [5.762, 9.506, 12.483], [0.002, 0.038, 16.335], [7.653, 1.318, 18.357], [1.925, 2.708, 18.35], [1.921, 4.029, 16.323], [0.005, 10.859, 20.361], [0.022, 1.313, 22.317], [1.897, 2.677, 22.323], [1.922, 4.025, 20.372], [0.002, 5.452, 16.364], [0.026, 6.81, 18.361], [1.918, 8.205, 18.377], [1.92, 9.518, 16.381], [7.66, 5.416, 20.333], [7.675, 6.787, 22.315], [1.946, 8.179, 22.296], [1.92, 9.52, 20.316], [3.841, 0.022, 16.362], [3.871, 1.315, 18.358], [5.757, 2.725, 18.376], [5.759, 4.033, 16.382], [3.837, 10.843, 20.334], [3.817, 1.309, 22.317], [5.786, 2.702, 22.297], [5.758, 4.034, 20.316], [3.838, 5.47, 16.332], [3.815, 6.809, 18.359], [5.765, 8.213, 18.374], [5.763, 9.54, 16.347], [3.863, 5.435, 20.363], [3.848, 6.79, 22.314], [5.735, 8.186, 22.298], [5.763, 9.542, 20.348], [0.002, 0.038, 24.292], [7.653, 1.318, 26.314], [1.925, 2.708, 26.306], [1.921, 4.029, 24.28], [0.005, 10.859, 28.318], [0.022, 1.313, 30.274], [1.897, 2.677, 30.279], [1.922, 4.025, 28.328], [0.002, 5.452, 24.32], [0.026, 6.81, 26.317], [1.918, 8.205, 26.333], [1.92, 9.518, 24.338], [7.66, 5.416, 28.289], [7.675, 6.787, 30.272], [1.946, 8.179, 30.252], [1.92, 9.52, 28.272], [3.841, 0.022, 24.319], [3.871, 1.315, 26.314], [5.757, 2.725, 26.332], [5.759, 4.033, 24.338], [3.837, 10.843, 28.29], [3.817, 1.309, 30.274], [5.786, 2.702, 30.254], [5.758, 4.034, 28.272], [3.838, 5.47, 24.288], [3.815, 6.809, 26.316], [5.765, 8.213, 26.331], [5.763, 9.54, 24.304], [3.863, 5.435, 28.32], [3.848, 6.79, 30.271], [5.735, 8.186, 30.254], [5.763, 9.542, 28.304]]}, "superlattice_after_relaxing": {"cell_A": [[7.682, 0.0, 0.0], [0.0, 10.864, 0.0], [0.0, 0.0, 31.277]], "symbols": ["Si", "Si", "Si", "Si", "Si", "Si", "Si", "Si", "Si", "Si", "Si", "Si", "Si", "Si", "Si", "Si", "Si", "Si", "Si", "Si", "Si", "Si", "Si", "Si", "Si", "Si", "Si", "Si", "Si", "Si", "Si", "Si", "Si", "Si", "Si", "Si", "Si", "Si", "Si", "Si", "Si", "Si", "Si", "Si", "Si", "Si", "Si", "Si", "Si", "Si", "Si", "Si", "Si", "Si", "Si", "Si", "Si", "Si", "Si", "Si", "Si", "Si", "Si", "Si", "Si", "Ge", "Ge", "Ge", "Si", "Si", "Si", "Ge", "Ge", "Ge", "Si", "Ge", "Ge", "Ge", "Ge", "Si", "Si", "Ge", "Si", "Ge", "Si", "Ge", "Ge", "Si", "Ge", "Ge", "Ge", "Ge", "Ge", "Si", "Ge", "Si", "Si", "Ge", "Ge", "Ge", "Si", "Si", "Si", "Ge", "Ge", "Ge", "Si", "Ge", "Ge", "Ge", "Ge", "Si", "Si", "Ge", "Si", "Ge", "Si", "Ge", "Ge", "Si", "Ge", "Ge", "Ge", "Ge", "Ge", "Si", "Ge", "Si"], "positions_A": [[0.003, 0.003, 0.953], [0.001, 1.363, 2.872], [1.922, 2.716, 2.884], [1.92, 4.059, 0.956], [-0.001, -0.003, 4.79], [-0.0, 1.354, 6.714], [1.921, 2.712, 6.715], [1.921, 4.075, 4.8], [-0.0, -0.001, 8.638], [0.0, 1.36, 10.558], [1.921, 2.716, 10.55], [1.92, 4.072, 8.631], [-0.0, -0.002, 12.477], [0.001, 1.354, 14.4], [1.921, 2.696, 14.366], [1.92, 4.074, 12.467], [0.003, 5.409, 0.992], [0.002, 6.785, 2.891], [1.919, 8.14, 2.88], [1.921, 9.516, 0.978], [-0.0, 5.429, 4.807], [-0.0, 6.79, 6.721], [1.92, 8.148, 6.718], [1.92, 9.504, 4.797], [0.0, 5.429, 8.635], [-0.0, 6.786, 10.551], [1.92, 8.144, 10.557], [1.921, 9.505, 8.639], [0.0, 5.426, 12.467], [-0.001, 6.81, 14.359], [1.92, 8.15, 14.385], [1.92, 9.51, 12.472], [3.839, -0.011, 0.994], [3.84, 1.364, 2.891], [5.76, 2.714, 2.878], [5.761, 4.078, 0.965], [3.842, -0.004, 4.802], [3.841, 1.354, 6.721], [5.761, 2.712, 6.717], [5.761, 4.073, 4.799], [3.841, -0.002, 8.641], [3.841, 1.36, 10.559], [5.761, 2.716, 10.56], [5.761, 4.072, 8.637], [3.841, -0.003, 12.474], [3.839, 1.354, 14.393], [5.761, 2.697, 14.392], [5.761, 4.072, 12.484], [3.837, 5.424, 0.95], [3.839, 6.785, 2.872], [5.763, 8.138, 2.883], [5.762, 9.526, 0.992], [3.841, 5.431, 4.795], [3.841, 6.79, 6.714], [5.762, 8.147, 6.718], [5.762, 9.502, 4.798], [3.841, 5.43, 8.631], [3.841, 6.786, 10.551], [5.762, 8.144, 10.548], [5.761, 9.505, 8.634], [3.841, 5.427, 12.47], [3.841, 6.811, 14.366], [5.762, 8.145, 14.359], [5.761, 9.511, 12.458], [-0.002, 0.035, 16.342], [7.649, 1.312, 18.365], [1.923, 2.707, 18.346], [1.921, 4.045, 16.328], [0.006, 10.861, 20.371], [0.023, 1.314, 22.324], [1.896, 2.68, 22.329], [1.921, 4.023, 20.372], [-0.003, 5.476, 16.329], [0.025, 6.815, 18.347], [1.919, 8.213, 18.374], [1.92, 9.509, 16.362], [7.659, 5.419, 20.324], [7.675, 6.787, 22.314], [1.947, 8.181, 22.298], [1.92, 9.522, 20.317], [3.843, 0.033, 16.329], [3.874, 1.309, 18.345], [5.759, 2.728, 18.377], [5.761, 4.028, 16.377], [3.836, 10.847, 20.331], [3.817, 1.312, 22.317], [5.787, 2.705, 22.3], [5.758, 4.034, 20.317], [3.843, 5.478, 16.341], [3.817, 6.815, 18.368], [5.763, 8.224, 18.369], [5.762, 9.519, 16.311], [3.862, 5.437, 20.37], [3.848, 6.79, 22.322], [5.734, 8.189, 22.3], [5.762, 9.547, 20.348], [0.001, 0.04, 24.297], [7.651, 1.315, 26.32], [1.924, 2.708, 26.321], [1.922, 4.029, 24.29], [0.005, 10.861, 28.327], [0.021, 1.317, 30.278], [1.896, 2.696, 30.318], [1.922, 4.025, 28.347], [0.002, 5.456, 24.328], [0.028, 6.814, 26.33], [1.918, 8.21, 26.341], [1.92, 9.52, 24.343], [7.659, 5.423, 28.308], [7.675, 6.768, 30.316], [1.948, 8.178, 30.273], [1.921, 9.516, 28.286], [3.841, 0.025, 24.321], [3.872, 1.312, 26.321], [5.758, 2.725, 26.337], [5.759, 4.034, 24.344], [3.837, 10.846, 28.303], [3.818, 1.315, 30.286], [5.788, 2.723, 30.268], [5.759, 4.035, 28.275], [3.838, 5.473, 24.299], [3.814, 6.812, 26.329], [5.764, 8.217, 26.348], [5.763, 9.54, 24.312], [3.864, 5.44, 28.335], [3.848, 6.77, 30.308], [5.734, 8.19, 30.299], [5.763, 9.537, 28.331]]}, "run_times": ["r²SCAN+rVV10 relaxation of a strained layer in VASP, 2 runs (4 to 32 atoms): 40 to 2,989 s each on 16 vCPUs (Intel Xeon).", "r²SCAN and HSE06 levels of a strained layer in VASP, 2 runs (4 to 32 atoms): 31 to 1,769 s each on 16 vCPUs (AMD EPYC, Intel Xeon).", "r²SCAN levels of a strained layer, without and with spin–orbit coupling, in VASP, 2 runs (4 to 32 atoms): 21 to 502 s each on 16 vCPUs (AMD EPYC, Intel Xeon).", "r²SCAN relaxation of the superlattice in VASP (128 atoms): 1,278 s on 60 vCPUs (AMD EPYC)."]}